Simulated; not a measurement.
{"formula": "Na3LaAc2S6", "space_group": "C2/m", "property": "refractive index and optical absorption", "method": {"name": "r²SCAN+rVV10 by independent particles, moved to HSE06's gap, without excitons, local fields, phonons or spin–orbit coupling", "program": "dft", "known_error": "In our tests on 54 crystals with direct gaps over 1.2 eV, it missed the refractive index measured below the gap by 3% on average, while Abbe numbers were about a quarter too high, and absorption near the edge was often only half the measured."}, "notes": ["r²SCAN+rVV10 misplaces the f levels of La, so the transitions from or to them are unreliable.", "The onsets share the error of HSE06's gap. In our tests on 150 semiconductors to which it gave 1 to 4 eV, HSE06 missed the measured gap by 0.3 eV on average, and was up to about 1 eV too narrow in ionic ones.", "Coordinates of k are in the reciprocal axes of the conventional cell.", "The remaining notes are on the crystal's structure and ground state.", "The gap in r²SCAN+rVV10 is typically 20 to 30% too narrow, by our tests."], "structure": {"cell": {"a": 18.098, "b": 4.299, "c": 8.244, "beta": 99.58}, "sites": [["Na", "2a", 0, 0, 0], ["Na", "4i", 0.3355, 0, 0.6679], ["La", "2c", 0, 0, 0.5], ["Ac", "4i", 0.3338, 0, 0.1705], ["S", "4i", 0.1626, 0, 0.5797], ["S", "4i", 0.1669, 0, 0.0804], ["S", "4i", 0.4995, 0, 0.2612]], "relaxed_in": "r²SCAN+rVV10", "starting_structure": "a calculated one from the Alexandria database"}, "values": {"refractive_index_at_long_wavelengths": 2.18, "electronic_permittivity": 4.76, "refractive_index_at_589_nm": 2.28, "refractive_index_at_589_nm_by_polarisation": {"at 37° from c": 2.2, "along b": 2.32, "at 47° from a": 2.32}, "birefringence_at_long_wavelengths": 0.105, "birefringence_at_589_nm": 0.122, "abbe_number": 16, "onset_of_direct_absorption_at_1_per_μm_eV": 3.85, "onset_above_band_gap_eV": 0.35, "onset_of_direct_absorption_at_10_per_μm_eV": 3.94, "direct_absorption_at_589_nm_per_μm": 0, "efficiency_of_an_ideal_solar_cell_0.5_μm_thick_by_direct_absorption_percent": 0.2}, "ground_state": {"method": "r²SCAN+rVV10", "program": "dft", "energy_above_hull_meV_per_atom": 7, "magnetic_order": "none"}, "notes_on_the_results": {"notes": ["Every transition is moved up by 0.53 eV, which makes the least direct gap 3.64 eV, as in HSE06. The band gap in HSE06 is 3.50 eV, and without phonons nothing is absorbed between the two.", "The transition across r²SCAN+rVV10's least direct gap, at a point near k = (0.66, 0, 0.05), is forbidden or nearly so: its Kane energy 2|p|²/m is under 0.01 eV. The first transition at that point whose mean Kane energy is 1 eV or more lies 0.28 eV higher.", "The polarisations' onsets lie close together: their spread, from where one reaches 1 per μm to where all do, is 0.02 eV.", "Up to 11 eV, the mean ε₂, smoothed by 0.1 eV, has peaks of 5.0 at 4.6 eV, 5.1 at 5.3 eV and 7.9 at 7.3 eV."]}, "run_times": {"this_property": ["HSE06 single point with band energies (12 atoms, 36 k-points, bands at 7 k-points): 21 s on 16 vCPUs (AMD EPYC).", "r²SCAN+rVV10 single point with independent-particle optics, 2 runs (12 atoms, 60 k-points): 46 s (1 k-point for the optics, 62 empty bands) and 33 min (94 empty bands, k·p interpolation between the k-points) on 4 vCPUs.", "Together these used 2.3 vCPU-hours."]}}